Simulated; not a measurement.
{"formula": "C4H12CoN2O6S2", "space_group": "P2_1/c", "property": "band gap", "method": {"name": "HSE06, without phonons or spin–orbit coupling", "program": "dft", "known_error": "In our tests on 44 magnetic insulators of 3d metals, HSE06 missed the measured gap, mostly an edge of absorption, by 0.7 eV on average, and was usually too wide."}, "notes": ["Excitations within a partly filled d shell can absorb light far below this gap.", "Coordinates of k are in the reciprocal axes of the conventional cell.", "The remaining notes are on the crystal's structure and ground state.", "r²SCAN+rVV10 can choose the wrong magnetic order, or give one to a crystal that really has none."], "caution": "The crystal's structure or ground state is in some doubt; see the notes after the results.", "values": {"band_gap_eV": 4.86, "gap_type": "indirect", "valence_top_at": "zone-boundary point k = (0.5, 0, 0)", "conduction_bottom_at": "zone-boundary point k = (0, 0.5, 0)", "least_direct_gap_eV": 4.93, "least_direct_gap_at": "zone-boundary point k = (0.5, 0, 0)"}, "structure": {"cell": {"a": 5.053, "b": 8.111, "c": 11.978, "beta": 106.43}, "sites": [["N", "4e", 0.0769, 0.2458, 0.4944], ["H", "4e", 0.004, 0.2367, 0.7743], ["H", "4e", 0.1074, 0.6975, 0.0523], ["H", "4e", 0.1194, 0.1927, 0.5748], ["H", "4e", 0.2806, 0.0523, 0.432], ["H", "4e", 0.3197, 0.1806, 0.2633], ["H", "4e", 0.4876, 0.2243, 0.4926], ["Co", "2a", 0, 0, 0], ["C", "4e", 0.2254, 0.2434, 0.8165], ["C", "4e", 0.2843, 0.1868, 0.4385], ["O", "4e", 0.2454, 0.5617, 0.3894], ["O", "4e", 0.2608, 0.5092, 0.1899], ["O", "4e", 0.341, 0.5527, 0.6476], ["S", "4e", 0.3552, 0.0422, 0.8113]], "relaxed_in": "r²SCAN+rVV10", "starting_structure": "a measured one from the Crystallography Open Database"}, "ground_state": {"method": "r²SCAN+rVV10", "program": "dft", "energy_above_hull_meV_per_atom": 177, "band_gap_eV": 1.9, "magnetic_order": "antiferromagnetic", "kind_of_order_is_decided_in_this_method": false}, "notes_on_the_results": {"notes": ["The remaining notes are on the crystal's structure and ground state.", "The magnetic order is undecided, since the lowest states are too close to rank with confidence."]}, "run_times": {"this_property": ["HSE06 single point with band energies (54 atoms, 16 k-points, bands at 4 k-points, spin-polarised): 2.5 min on 16 vCPUs (AMD EPYC)."]}}